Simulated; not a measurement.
{"formula": "NiBr2", "space_group": "R-3m", "property": "altermagnetism and spin splitting", "method": {"name": "r²SCAN+U+rVV10 (U = 2.4 eV on Ni)", "program": "dft", "known_error": "Its classing of a given order agreed with a second analysis for all 137 antiferromagnets in our tests, so it is as sure as the calculated order and structure."}, "notes": ["These values belong to the calculated collinear order, which may well not be the real one, and another order would have others.", "The remaining notes are on the crystal's structure and ground state.", "In our tests on five chlorides and bromides, the gap in r²SCAN with a U was up to 1.5 eV too narrow.", "r²SCAN+U+rVV10 can choose the wrong magnetic order, or give one to a crystal that really has none."], "structure": {"cell": {"a": 3.658, "c": 18.377}, "sites": [["Ni", "3a", 0, 0, 0], ["Br", "6c", 0, 0, 0.2554]], "relaxed_in": "r²SCAN+U+rVV10 (U = 2.4 eV on Ni)", "starting_structure": "a measured one from the Crystallography Open Database"}, "values": {"is_altermagnet": false, "largest_spin_moment_within_a_sphere_μB": 1.62}, "measured": ["Measured: ordered moment 2 μB (for Ni)."], "ground_state": {"method": "r²SCAN+U+rVV10", "program": "dft", "energy_above_hull_meV_per_atom": 0, "magnetic_order": "antiferromagnetic"}, "notes_on_the_results": {"notes": ["In the calculated order, spins are parallel out to 6.34 Å, and opposed in all of the Ni–Ni pairs at 6.48 Å and in none at 7.32 Å. The real crystal's pattern can be another.", "It isn't an altermagnet, since a translation takes one spin's atoms to the other's, which makes the two spins' bands the same at every k-point. None of the orders that were searched is one."]}}